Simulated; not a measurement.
{"formula": "YSeF", "space_group": "P4/nmm", "property": "spin–orbit splittings at the band edges", "method": {"name": "r²SCAN with spin–orbit coupling", "program": "dft", "known_error": "In our tests on 11 semiconductors with no atom heavier than tellurium, r²SCAN's split-off energies were typically 5% under the measured ones (in Carrier and Wei, arXiv:cond-mat/0403409), while its gaps are usually too narrow, and its spin splittings have had only one test against measurement (Sakano et al., arXiv:1205.3005)."}, "notes": ["The bands, and so the gap, were made self-consistent with spin–orbit coupling, with no atom moved.", "The crystal has an inversion, which with time reversal keeps every level twofold, so no band's spins are split.", "The remaining notes are on the crystal's structure and ground state.", "The gap in r²SCAN is typically 20 to 30% too narrow, by our tests."], "caution": "Some of these results are doubtful; see the notes after them.", "values": {"r²SCAN_gap_without_the_coupling_eV": 1.48, "r²SCAN_gap_with_the_coupling_eV": 1.33, "valence_top_at": "Γ", "conduction_bottom_at": "Γ", "valence_spin_splitting_meV": 0, "valence_spin_splitting_coefficient_α_eV_Å": 0, "conduction_spin_splitting_meV": 0, "conduction_spin_splitting_coefficient_α_eV_Å": 0}, "structure": {"origin_choice": 2, "cell": {"a": 3.874, "c": 7.08}, "sites": [["Y", "2c", 0.25, 0.25, 0.2148], ["Se", "2c", 0.25, 0.25, 0.6452], ["F", "2a", 0.75, 0.25, 0]], "relaxed_in": "r²SCAN", "starting_structure": "a calculated one from the Alexandria database"}, "ground_state": {"method": "r²SCAN", "program": "dft", "energy_above_hull_meV_per_atom": 26, "magnetic_order": "none"}, "notes_on_the_results": {"notes": ["Without the coupling, the valence edge at Γ has three levels within 391 meV. With it, the second pair of levels there lies 195 meV lower than the first, and the third 637 meV lower. The closest fit to one threefold level has a split-off energy of 406 meV. That doesn't count as a value, since levels so far apart may be unrelated, and fit by chance.", "Without the coupling, the conduction edge isn't a threefold level that lies clear of the other bands, so it gets no split-off energy.", "The remaining notes are on the crystal's structure and ground state.", "Another structure of this formula, one from the Materials Project in space group P2_1/m, lies 14 meV per atom below the crystal."]}, "run_times": {"this_property": ["r²SCAN+SOC single point with band energies (6 atoms, 100 k-points, with a search for the band edges over many further k-points): 5 s on 16 vCPUs (Intel Xeon)."]}}